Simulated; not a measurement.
{"property": "XPS core-level shifts at a defect", "host": "orthorhombic Si₂N₂O", "formula": "Si2N2O", "space_group": "Cmc2_1", "defect": "N on a site of O next to a vacancy of O", "symbol": "N_O–v_O(-1)", "charge": -1, "series": ["Core-level shifts of the host's atoms around native defects in orthorhombic Si₂N₂O"], "method": "Every value is calculated by DFT, and not measured, in the plane-wave PAW program VASP 6.6.1. The cell has 160 sites, on a lattice from r²SCAN in our DFT code, with one mean-value k-point, a cutoff of 410 eV and the PAW files N, O and Si_GW. The start is the lowest state of this charge in an earlier search of many sites, shapes and spins, in r²SCAN and HSE06. Its relaxation is in the meta-GGA r²SCAN, as a closed shell. That state's bonds, charges and core levels are used to choose at most three atoms, within 5.5 Å of the defect. On that structure, r²SCAN, the screened hybrid HSE06 and the GGA PBEsol give each one's binding energy as the difference of two total energies (ΔSCF), without and with a whole core hole. Its electron leaves the cell, the valence electrons relax, and the atoms and the other core electrons are held. The hole has no spin, and there is no spin–orbit coupling. Such an energy holds a constant of the PAW file, so only its shift is given, from a reference in the same supercell. Our own code aligns each cell with the perfect one by its far atoms' core levels, and takes out the potential of a charged defect's images, as Kumagai and Oba's point charges (Phys. Rev. B 89, 195205) in the crystal's calculated static permittivity. Bader charges are from critic2, with the smooth valence density summed in the whole density's basins, so they can differ from all-electron ones. The warm-ups start from neutral atoms' density, which in a charged cell draws a harmless warning from VASP's mixer (BRMIX).", "definitions": "A positive shift is to a higher binding energy. It's that between two peaks of one sample, with one Fermi level, in the limit of few defects. A defect that moves the Fermi level also moves all the peaks together, which isn't counted. A charged defect's own potential is counted, with no screening by free carriers or by a nearby defect of the other sign. The initial-state part is from the Kohn–Sham core level in the ground state, and the screening part is the rest, which is negative where the electrons screen the hole better than at the reference. The final state is the one that an SCF with a closed shell reached, and there are no satellites, widths or intensities. Few atoms lie beside a dilute defect, so a shift doesn't show that its peak could be seen. A small v is a vacancy.", "lab_check": "This method missed its lab check, whose mark was a mean miss of 25%. On 36 shifts of a host's atom with one or two known bonds changed, r²SCAN's mean miss was 0.63 eV, or 56% of the measured shifts' mean size (59% in HSE06 and 52% in PBEsol). Of the 34 that were measured at 0.3 eV or more, it gave 33 the right sign and 1 almost no shift, but it gave the smaller shift of Si–H in silicon the wrong sign. All are lines of O, C, Si, Ge or As, so no metal's line was checked, and none was measured at a lone defect in a bulk crystal. They are of the same bond at a surface, at an interface or in a film, where its strain, screening and charge differ. Our shift was too large in 13 of the 14 where our defect was charged (mostly O–H), and too small in 15 of the 22 where it was neutral. On 6 shifts between two forms of a guest, mostly in heavily doped or implanted samples, r²SCAN's mean miss was 2.55 eV (89%), with every sign right. Most of that miss is from two shifts in SiO₂ between forms of opposite charge, which it made about 2.5 times too large.", "known_error": "In our tests in r²SCAN, a cell about twice as large moved 35 shifts at 16 charged defects by a mean 0.02 eV (1.5% of their mean size) and at most 0.08, and 12 shifts at 6 neutral ones by a mean 0.04 eV (6%) and at most 0.15, at a deep defect in silicon. A cutoff of 600 eV with harder PAW files for the light elements moved 20 shifts by a mean 0.01 eV (0.7%). Like atoms' core levels in the perfect cells differ by up to 0.04 eV, and mostly by under 0.01, so a shift of under 0.1 eV means little. Searching 61 defects again, with three times the random moves, found a lower state at 7 of their 183 stable charges (4%).", "notes": ["In our tests on a few gas molecules, the frozen core of this PAW file for Si made Si 2p shifts about 10% larger than all-electron ΔSCF's in PySCF with bonds to F or Cl, and about 20% with bonds to O."], "lines": [{"line": "N 1s", "atom": "N1", "which": "part of the defect itself, on no site of N's own or sharing one", "neighbours_in_r²SCAN": "2 Si at 1.62 Å", "Bader_charge_in_r²SCAN_e": -2.22, "against": "the line of N in the perfect crystal", "shift_eV": {"r²SCAN": -3.34, "HSE06": -3.4, "PBEsol": -3.23}, "agreement_between_methods": "The three methods agree on the sign. They span 0.17 eV, or 5% of their mean size.", "parts_in_r²SCAN_eV": {"initial_state": -2.96, "screening": -0.38}, "alignment_and_images_included_in_r²SCAN_eV": -0.56, "reference_sites_in_r²SCAN": [{"neighbours": "3 Si at 1.72 to 1.73 Å", "Bader_charge_e": -2.31}]}, {"line": "Si 2p", "atom": "Si4", "which": "the Si whose bonds the defect changes most, or one of several such, which is on or near a site of its own, 1.6 Å from the nearest part of the defect", "neighbours_in_r²SCAN": "4 N at 1.62 to 1.77 Å", "Bader_charge_in_r²SCAN_e": 3.08, "against": "the line of Si in the perfect crystal", "shift_eV": {"r²SCAN": -1.96, "HSE06": -1.97, "PBEsol": -1.87}, "agreement_between_methods": "The three methods agree on the sign. They span 0.10 eV, or 5% of their mean size.", "parts_in_r²SCAN_eV": {"initial_state": -1.78, "screening": -0.18}, "alignment_and_images_included_in_r²SCAN_eV": -0.55, "reference_sites_in_r²SCAN": [{"neighbours": "1 O at 1.63 Å and 3 N at 1.72 to 1.73 Å", "Bader_charge_e": 3.13}]}, {"line": "O 1s", "atom": "O17", "which": "of the O at and around the defect, the one with the largest initial-state shift, which is on or near a site of its own, 3.6 Å from the nearest part of the defect", "neighbours_in_r²SCAN": "2 Si at 1.62 to 1.63 Å", "Bader_charge_in_r²SCAN_e": -1.64, "against": "the line of O in the perfect crystal", "shift_eV": {"r²SCAN": -0.65, "HSE06": -0.66, "PBEsol": -0.64}, "agreement_between_methods": "The three methods agree on the sign. They span 0.02 eV, or 3% of their mean size.", "parts_in_r²SCAN_eV": {"initial_state": -0.65, "screening": 0.0}, "alignment_and_images_included_in_r²SCAN_eV": -0.52, "reference_sites_in_r²SCAN": [{"neighbours": "2 Si at 1.63 Å", "Bader_charge_e": -1.64}]}], "structure_in_r²SCAN": {"shape": "One N lies on a 2-fold site of O, with 2 Si at 1.62 Å. A 2-fold site of O is empty, 3.40 Å from the N. Of the host's other atoms, these have drawn together: Si–Si from 3.14 to 2.60 Å.", "largest_force_eV_per_Å": 0.01, "triplet_above_the_closed_shell_at_this_structure_and_k_point_eV": 4.47, "nearest_and_most_shifted_atoms": {"columns": "atom, x, y and z (Å from the defect's middle), Bader charge (e), and initial-state shift (eV; N 1s, O 1s and Si 2p) from its own site in the perfect crystal, or for one of the defect's own atoms from its reference", "rows": ["N1 0.002 -1.255 -1.149 -2.22 -2.96", "Si2 -1.300 0.883 0.856 +2.29 -0.62", "Si3 1.302 0.881 0.856 +2.29 -0.61", "Si4 -1.506 -0.783 -1.511 +3.08 -1.78", "Si5 1.511 -0.783 -1.514 +3.07 -1.77", "N6 -2.266 2.157 1.650 -2.30 -0.41", "N7 2.268 2.157 1.652 -2.30 -0.40", "N8 -1.875 -0.587 1.648 -2.30 -0.56", "N9 1.878 -0.587 1.649 -2.30 -0.56", "N10 -1.879 0.782 -0.778 -2.30 -0.87", "N11 1.882 0.781 -0.779 -2.30 -0.87", "N12 2.633 -1.938 -0.794 -2.31 -0.93", "N13 -2.629 -1.937 -0.794 -2.31 -0.95", "N14 -1.956 -0.585 -3.200 -2.31 -0.87", "N15 1.960 -0.589 -3.205 -2.31 -0.85", "Si16 -1.560 -0.746 3.326 +3.12 -0.54", "O17 0.006 1.253 -3.730 -1.64 -0.65"]}, "primitive_cell_Å": ["0.0000 0.0000 4.8559", "4.4423 2.7505 0.0000", "-4.4423 2.7505 0.0000"], "supercell_matrix": [[-2, 2, 1], [-2, -2, -1], [0, -2, 1]], "nearest_image_Å": 13.5}, "run_times": ["r²SCAN relaxation in VASP, with core levels and a triplet's single point (159 atoms): 1,198 s on 16 vCPUs (AMD EPYC).", "r²SCAN relaxation of the perfect cell in VASP, with core levels (160 atoms): 292 s on 16 vCPUs (AMD EPYC).", "r²SCAN single point in VASP, and its Bader charges in critic2, 2 runs (159 to 160 atoms): 239 to 393 s each on 16 vCPUs (AMD EPYC).", "r²SCAN single points without a core hole and with each, in VASP, from a semilocal warm-up, 4 runs (159 to 160 atoms): 330 to 745 s each on 16 vCPUs (AMD EPYC).", "HSE06 single point without a core hole, in VASP, from a semilocal warm-up, 2 runs (159 to 160 atoms): 723 to 838 s each on 16 vCPUs (AMD EPYC).", "HSE06 single point with a core hole, in VASP, from a semilocal warm-up, 6 runs (159 to 160 atoms): 564 to 895 s each on 16 vCPUs (AMD EPYC, Intel Xeon).", "PBEsol single points without a core hole and with each, in VASP, from a semilocal warm-up, 4 runs (159 to 160 atoms): 149 to 469 s each on 16 vCPUs (AMD EPYC).", "PBEsol single point without a core hole, in VASP, from a semilocal warm-up (160 atoms): 70 s on 16 vCPUs (AMD EPYC)."]}